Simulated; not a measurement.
{"formula": "KMgNiAtO6", "space_group": "P312", "property": "refractive index and optical absorption", "method": {"name": "r²SCAN+U by independent particles, moved to HSE06's gap, without excitons, local fields, phonons or spin–orbit coupling", "program": "dft", "known_error": "We have no test on magnets, and in our tests on 54 other crystals with direct gaps over 1.2 eV, it missed the refractive index measured below the gap by 3% on average."}, "notes": ["In a magnet one shift for all transitions is crude, and those within an ion's own shell, which colour many such crystals, are missing. If p, d or f levels of At form a band edge, spin–orbit coupling mixes them, which can brighten a weak or forbidden transition, though not one that parity forbids, and can shrink the spread between polarisations.", "The onsets share the error of HSE06's gap. In our tests on 44 magnetic insulators of 3d metals, HSE06 missed the measured gap, mostly an edge of absorption, by 0.7 eV on average, and was usually too wide.", "The remaining notes are on the crystal's structure and ground state.", "Nearly all the compounds of At from which the hull is built are copies of like elements' compounds, so a missing competing phase is likelier than usual.", "Spin–orbit coupling, left out unless a result names it, is strong in At. In our r²SCAN tests it raised four astatides' formation energies by 0.2 eV per At atom, lowered KAtF₄'s by as much, and narrowed the astatides' gaps by up to 0.9 eV.", "In our tests on oxides of divalent Mn or Ni, the gap in r²SCAN with a U was mostly too narrow, by up to 1.8 eV.", "r²SCAN+U can choose the wrong magnetic order, or give one to a crystal that really has none."], "caution": "Some of these results are doubtful; see the notes after them.", "structure": {"cell": {"a": 5.311, "c": 6.522}, "sites": [["K", "1a", 0, 0, 0], ["Mg", "1b", 0, 0, 0.5], ["Ni", "1d", "1/3", "2/3", 0.5], ["At", "1f", "2/3", "1/3", 0.5], ["O", "6l", 0.3454, 0.0119, 0.6622]], "relaxed_in": "r²SCAN+U (U = 2.4 eV on Ni)", "starting_structure": "a guess, made by putting other elements into another crystal's structure, with its cell estimated from like compounds, by learned potentials and a fit to DFT's volumes"}, "values": {"refractive_index_at_long_wavelengths": 1.83, "electronic_permittivity": 3.35, "refractive_index_at_589_nm": 1.9, "refractive_index_at_589_nm_by_polarisation": {"across c": 1.98, "along c": 1.75}, "birefringence_at_long_wavelengths": 0.177, "birefringence_at_589_nm": 0.222, "abbe_number": null, "onset_of_direct_absorption_at_1_per_μm_eV": 2.82, "onset_above_band_gap_eV": 0.39, "onset_of_direct_absorption_at_10_per_μm_eV": 2.97, "direct_absorption_at_589_nm_per_μm": 0, "efficiency_of_an_ideal_solar_cell_0.5_μm_thick_by_direct_absorption_percent": 6.1}, "ground_state": {"method": "r²SCAN+U", "program": "dft", "energy_above_hull_meV_per_atom": 84, "magnetic_order": "antiferromagnetic"}, "notes_on_the_results": {"notes": ["Every transition is moved up by 1.00 eV, which makes the least direct gap 2.43 eV, as in HSE06. That is also its band gap.", "The transition across r²SCAN+U's least direct gap is forbidden or nearly so: its Kane energy 2|p|²/m is under 0.01 eV. The first transition at that point whose mean Kane energy is 1 eV or more lies 1.40 eV higher.", "Direct absorption that is under 1 per μm, but can still matter in a thick piece, begins at the least direct gap of 2.43 eV.", "Some polarisation reaches 1 per μm at 2.77 eV, and at 2.95 eV all of them do, a spread of 0.18 eV. By axis, it is first reached at 2.78 eV across c and 2.95 eV along c.", "Up to 9 eV, the mean ε₂, smoothed by 0.1 eV, has 6 peaks, of which the lowest in energy and the most prominent are 0.68 at 3.0 eV, 2.3 at 4.3 eV, 2.1 at 7.3 eV and 7.4 at 8.7 eV.", "The mean index rises by 0.0867 from 656 to 486 nm, for an Abbe number of 10.4, which doesn't count, since the crystal absorbs at or near those wavelengths.", "Sunlight (AM1.5G) offers 7.1 mA/cm² above the band gap of 2.43 eV, of which a film 500 nm thick on a mirror, with no reflection at its front, absorbs 3.1. With only the radiative loss of a perfect absorber with that gap, a film's efficiency would be 6.1%.", "The order of its spins splits polarisations that the given structure makes alike, so the spread of the onsets is unsure, and the birefringence may owe something to that order."]}, "run_times": {"this_property": ["HSE06 single point with band energies (20 atoms, 30 k-points, bands at 6 k-points, spin-polarised): 5.2 min on 16 vCPUs (Intel Xeon).", "r²SCAN+U single point with independent-particle optics, 2 runs (20 atoms, 144 k-points, spin-polarised): 95 s (1 k-point for the optics, 37 empty bands) and 19 min (76 empty bands, k·p interpolation between the k-points) on 16 vCPUs (AMD EPYC).", "Together these used 6.8 vCPU-hours."]}}